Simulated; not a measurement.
{"formula": "Rb3LiPb4", "space_group": "Cmcm", "property": "effective masses", "method": {"name": "r²SCAN without spin–orbit coupling or phonons, as the bare bands' conductivity masses, averaged over each edge's carriers at 300 K", "program": "The DFT code and BoltzTraP2 26.3.1", "known_error": "In our tests against HSE06 with spin–orbit coupling, r²SCAN's mean masses were 8% off for the electrons of 12 semiconductors and 13% off for the holes of nine, which were mostly too light."}, "notes": ["A carrier's mass is the harmonic mean over directions.", "The distance to the next band is the least at one k-point, among the states within 0.1 eV of the edge.", "Spin–orbit coupling on its heavy atoms can change the masses markedly.", "Coordinates of k are in the reciprocal axes of the conventional cell.", "The remaining notes are on the crystal's structure and ground state.", "Without spin–orbit coupling, the gap in r²SCAN of a compound of Pb, Bi or Po can be far wider than the real one, as it is in PbTe and Bi₂Te₃."], "values": {"electron_mass_mₑ": 0.31, "electron_masses_by_direction_mₑ": {"along b": 0.25, "along a": 0.27, "along c": 0.47}, "electron_density_of_states_mass_mₑ": 0.49, "effective_density_of_conduction_states_at_300_K_per_cm3": 8.7e+18, "conduction_bottom_at": "near k = (0, 1, 0.33)", "distance_to_the_next_conduction_band_eV": 0.05, "hole_mass_mₑ": 0.28, "hole_masses_by_direction_mₑ": {"along a": 0.11, "along c": 0.57, "along b": 12}, "hole_density_of_states_mass_mₑ": 1.0, "effective_density_of_valence_states_at_300_K_per_cm3": 2.7e+19, "valence_top_at": "zone-boundary point k = (0.5, 0.5, 0)", "distance_to_the_next_valence_band_eV": 0.2}, "structure": {"cell": {"a": 7.242, "b": 16.422, "c": 10.658}, "sites": [["Rb", "4c", 0, 0.2227, 0.25], ["Rb", "8f", 0, 0.3868, 0.5428], ["Li", "4a", 0, 0, 0], ["Pb", "8f", 0, 0.1671, 0.6069], ["Pb", "8g", 0.219, 0.9663, 0.25]], "relaxed_in": "r²SCAN", "starting_structure": "a calculated one from the Materials Project"}, "ground_state": {"method": "r²SCAN", "program": "dft", "energy_above_hull_meV_per_atom": 0, "magnetic_order": "none"}, "run_times": {"this_property": ["r²SCAN single point with band energies, 6 runs (16 atoms, 45 k-points): from 8 s (bands at 27 k-points) to 58 s (bands at 320 k-points) on 16 vCPUs, summing to 3.9 min.", "r²SCAN single point with band energies (16 atoms, 45 k-points, bands at 1 k-point): 42 s on 4 vCPUs (Intel Xeon).", "BoltzTraP2, band interpolation and Boltzmann transport (16 atoms, 5 bands, 651 irreducible k-points): 9 s on 4 vCPUs (AMD EPYC).", "Together these used 66 vCPU-minutes."]}}